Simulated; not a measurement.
{"formula": "Ca3NiSi3", "space_group": "C2/m", "property": "Bader charges", "method": {"name": "r²SCAN, with Bader's analysis of the density", "program": "our DFT code", "known_error": "In our tests on over 100 crystals, our DFT code's and VASP's mean charges of an element differed by 0.01 e in the median, and by about 0.3 e at most, in perchlorates, where our DFT code's match a calculation with all the electrons."}, "notes": ["Sites are numbered by element in the order of the structure's list, and are given only where an element's atoms differ by 0.05 e or more.", "A Bader charge is not an oxidation state: in a salt it's usually smaller, and in an alloy it also counts how the atoms share the space.", "Our own script averages the atoms' charges, and gives any maximum of the density on a bond between two like atoms of a non-metal or metalloid to those atoms.", "Electrons between the atoms, as in an electride, count as an atom's unless the density has a maximum there."], "structure": {"cell": {"a": 10.676, "b": 4.275, "c": 13.763, "beta": 110.9}, "sites": [["Ca", "4i", 0.0251, 0, 0.384], ["Ca", "4i", 0.1031, 0, 0.9204], ["Ca", "4i", 0.2466, 0, 0.2314], ["Ni", "4i", 0.258, 0, 0.5992], ["Si", "4i", 0.3389, 0, 0.4588], ["Si", "4i", 0.3991, 0, 0.9223], ["Si", "4i", 0.449, 0, 0.7618]], "relaxed_in": "r²SCAN", "starting_structure": "a calculated one from the Alexandria database"}, "values": {"mean_charges_e": {"Ca": 1.34, "Ni": -0.73, "Si": -1.09}, "charges_of_unlike_sites_e": {"Si1": -0.61, "Si2": -1.35, "Si3": -1.32}, "mean_basin_volumes_Å3": {"Ca": 14.3, "Ni": 18.5, "Si": 28.4}}, "ground_state": {"method": "r²SCAN", "program": "our DFT code", "energy_above_hull_meV_per_atom": 47, "magnetic_order": "none"}, "run_times": {"this_property": ["Our DFT code, r²SCAN single point with Bader charges (14 atoms, 400 k-points): 23 s on 16 vCPUs (AMD EPYC)."]}}